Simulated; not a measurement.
{"formula": "Y3GaN", "space_group": "Pm-3m", "property": "electron–phonon coupling and superconductivity", "method": {"name": "Harmonic phonons and their coupling to the electrons by linear response in r²SCAN, without spin–orbit coupling, and then the isotropic Eliashberg equations, with an assumed μ* of 0.13, the conventional value (arXiv:cond-mat/9604124), which we take at the phonons' root mean square energy", "program": "dft", "known_error": "In our tests on 39 superconductors it gave 0.3 to 5.5 times the measured transition temperature, and typically 1.3 times, on 20 its λ was typically 1.5 times the value inferred from experiment, and a few metals that hardly superconduct, or don't, got transitions of up to 12 K."}, "notes": ["The mesh of phonons stands for a supercell 16 Å wide. The electrons' smearing of 0.4 eV, with which the phonons were calculated, can hide a weak charge-density wave. For the sums over the Fermi surface, the phonons and their coupling were interpolated onto a much denser mesh.", "A transition temperature of zero means that none was found down to 0.1 K."], "structure": {"cell": {"a": 4.737}, "sites": [["Y", "3c", 0, 0.5, 0.5], ["Ga", "1a", 0, 0, 0], ["N", "1b", 0.5, 0.5, 0.5]], "relaxed_in": "r²SCAN", "starting_structure": "a calculated one, made by putting other elements into a structure from the Materials Project or the Crystallography Open Database and relaxing it with the learned potential PET-OMat"}, "values": {"electron_phonon_coupling_lambda": 0.24, "lambda_by_the_element_that_moves": {"Y": 0.18, "Ga": 0.02, "N": 0.04}, "three_lowest_branches_share_of_lambda_percent": 20, "most_strongly_coupled_share_of_the_zone_that_gives_half_of_lambda_percent": 43, "superconducting_temperature_K": 0.0, "superconducting_temperature_at_other_mu_star_K": {"0.10": 0, "0.16": 0}, "superconducting_temperature_anisotropic_K": 0.0, "sommerfeld_coefficient_with_phonon_enhancement_mJ_per_K2_per_mol_of_formula_units": 5.4, "states_of_both_spins_at_fermi_level_per_eV_per_atom": 0.37, "plasma_energy_eV": 3.2, "root_mean_square_fermi_speed_1e6_m_per_s": 0.48, "coupling_weighted_logarithmic_mean_phonon_energy_meV": 19, "coupling_weighted_root_mean_square_phonon_energy_meV": 27, "lambda_times_mean_square_phonon_energy_meV2": 170, "phonon_energy_below_which_half_of_lambda_lies_meV": 18, "highest_phonon_energy_meV": 59}, "ground_state": {"method": "r²SCAN", "program": "dft", "energy_above_hull_meV_per_atom": 0, "magnetic_order": "none"}, "notes_on_the_results": {"notes": ["With an eighth of the points on the mesh for the Fermi surface, λ comes out within 1%. The full mesh's density of states is within 3% of the converged one. There were 2 runs, in which the phonons' mesh, the k-points and the Fermi surface's mesh stood for supercells of the following widths. At 14, 43 and 95 Å, the softest phonons depended much on their interpolation, and λ was 0.24. The run at 16, 33 and 115 Å gave this result."]}, "run_times": {"this_property": ["r²SCAN single point, 2 runs (5 atoms): 3 s (5×5×5 k-mesh) and 5 s (864 k-points) on 4 vCPUs (AMD EPYC).", "r²SCAN relaxation (5 atoms, 500 k-points, 2 steps): 5 s on 4 vCPUs (AMD EPYC).", "r²SCAN DFPT electron–phonon coupling with its ground state, Boltzmann resistivity and Eliashberg equations, 2 runs (5 atoms): 19 min (256 k-points, 32-point q-mesh, 10,976-point fine k- and q-mesh) and 20 min (9×9×9 k-mesh, 3×3×3 q-mesh, 20×20×20 fine k- and q-mesh) on 16 vCPUs (Intel Xeon).", "Together these used 10 vCPU-hours."]}}